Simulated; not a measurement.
{"formula": "KNaZnTe2", "space_group": "C2/c", "property": "orbital make-up of the electronic states", "method": {"name": "r²SCAN+rVV10, with Löwdin's projections of the states", "program": "our DFT code", "known_error": "In our tests on 61 crystals, our DFT code and VASP agreed within 0.05 eV on a centre and 1 point on a share nine times in ten, but another choice of orbitals often changes a share by 10 to 60% of itself, and typically moves a centre by 0.1 eV, or by 0.3 for an early metal's d and 0.7 for a metal's p."}, "notes": ["Our DFT code projects the states on free atoms' orbitals, made orthogonal by Löwdin's method, and our own script averages over energy, so counts and shares are approximate.", "A shell's centre is the mean energy of the middle 80% of its filled states, over all its element's atoms, and its marks are the means around their 10% and 90% points. Its count includes its share of the bonds, so a formally empty shell has one too.", "In our tests against measurement (in arXiv:1505.05245 and arXiv:2007.11150), r²SCAN put the d states of Zn and Cd 1.6 to 3.2 eV too high.", "Energies are from the valence-band top, and states are counted down to −17 eV. A shell may have gaps between its marks, so its centre is a mean and needn't be a level. Weight in a distant band can pull a mark far out, and the centre too.", "The shares of the highest filled and the lowest empty state are means over any states that are degenerate with them. Those within 0.3 eV can differ, since a flatter band nearby can outweigh that state.", "These states are calculated without spin–orbit coupling, which would split Te 5p.", "The remaining notes are on the crystal's structure and ground state.", "The gap in r²SCAN+rVV10 is typically 20 to 30% too narrow, by our tests.", "With spin–orbit coupling a gap in r²SCAN+rVV10 is usually too narrow, so it needn't be nearer the real one than the gap without."], "caution": "Some of these results are doubtful; see the notes after them.", "values": {"filled_shells": {"K 3p": {"electrons_per_atom": 6.0, "centre_eV": -14.05, "lower_mark_eV": -14.1, "upper_mark_eV": -14.0}, "Zn 3d": {"electrons_per_atom": 10.0, "centre_eV": -6.49, "lower_mark_eV": -6.6, "upper_mark_eV": -6.4}, "Te 5s": {"electrons_per_atom": 1.8, "centre_eV": -10.22, "lower_mark_eV": -10.7, "upper_mark_eV": -8.4}, "Te 5p": {"electrons_per_atom": 5.2, "centre_eV": -1.48, "lower_mark_eV": -3.5, "upper_mark_eV": -0.5}}, "shares_within_0.3_eV_of_the_valence_band_top_percent": {"Te 5p": 94, "Zn 3d": 2, "the rest": 3}, "shares_within_0.3_eV_of_the_conduction_band_bottom_percent": {"Te 5p": 20, "Te 5s": 4, "the rest": 76}, "shares_of_the_highest_filled_state_percent": {"Te 5p": 96, "Zn 3d": 2, "the rest": 1}, "shares_of_the_lowest_empty_state_percent": {"Te 5s": 30, "Te 5p": 2, "the rest": 68}}, "structure": {"cell": {"a": 9.642, "b": 11.897, "c": 7.309, "beta": 127.29}, "sites": [["K", "4e", 0, 0.1285, 0.25], ["Na", "4e", 0, 0.7679, 0.25], ["Zn", "4e", 0, 0.4978, 0.25], ["Te", "8f", 0.192, 0.3902, 0.1583]], "relaxed_in": "r²SCAN+rVV10", "starting_structure": "a calculated one, made by putting other elements into a structure from the Materials Project or the Crystallography Open Database and relaxing it with the learned potential PET-OMat"}, "ground_state": {"method": "r²SCAN+rVV10", "program": "our DFT code", "energy_above_hull_meV_per_atom": 50, "magnetic_order": "none"}, "notes_on_the_results": {"notes": ["The highest energy at which K 3p holds most of the states is −14.01 eV, and the next band begins 3.10 eV above that.", "The rest of the states lies in shells that aren't named, such as most elements' outer s, or in no orbital, as between the atoms. At the conduction-band bottom it is so large that the named shells are a poor description. Most metals' empty p shells aren't projected on, so their neighbours' counts and shares take in part of that weight."]}, "run_times": {"this_property": ["Our DFT code, r²SCAN+rVV10 single point with density of states (10 atoms, 80 k-points, 810-point k-mesh for the density of states): 61 s on 16 vCPUs (Intel Xeon)."]}}